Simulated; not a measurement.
{"material": "perovskite PrScO₃, stress-free", "wanted": "its permittivity, soft modes and gap, as a capacitor's dielectric", "series": ["perovskite AScO₃, stress-free: A changes", "perovskite PrMO₃, stress-free: M changes"], "method": "Plane-wave PAW DFT in VASP 6.6.1 (a patched build, r10), at 0 K and without spin, in a neutral periodic cell, Pr₄Sc₄O₁₂. It has a cutoff of 600 eV, mostly the GW potentials, a correction for Pulay stress, and 16 k-points, moved a quarter of a step off Γ. The 4f shell of Pr is held in the core. The learned potential PET-MAD searched for distortions from 34 shaken starts, and PBEsol relaxed its lowest minimum. Each functional relaxed the atoms and the lattice itself, and went on downhill wherever a vibration at Γ was unstable, alone or with a strain, whose stiffness was taken from the learned potential. So only distortions with this cell's period were tried. Force constants are by central differences: along all 57 directions in PBEsol, and along the soft and polar ones (8 in r²SCAN+rVV10 and 8 in the LDA) in the others, with PBEsol's between the rest. Optical permittivities and Born charges are by perturbation theory, which VASP doesn't have for meta-GGAs. So each permittivity that is labelled r²SCAN+rVV10 has that functional's structure and forces, but PBEsol's optical part and Born charges on that structure. For fields of 1 MV/cm, the atoms are relaxed at fixed strain under the field's forces on their zero-field Born charges, with the symmetry that the field leaves. Gaps are on a finer mesh through Γ. A hybrid's is for the r²SCAN+rVV10 structure, as PBEsol's gap there plus the hybrid's change from it on a coarse mesh. The dielectric-dependent hybrid is PBE0 with its share of exact exchange set to 1 over PBEsol's mean optical permittivity there.", "definitions": "Permittivities are relative and at fixed strain, for one domain with classical ions at 0 K, and have no part from moving walls, hopping defects or carriers. a, b and c are the conventional axes of the ideal perovskite structure, as this cell deforms them. Where it shears them, values along a, b and c are along the three perpendicular directions that lie nearest to them. A mean is a third of the trace. A numerical range is for every force constant being 0.1 eV/Å² stiffer or softer, and a permittivity is given as over a value where a direction that carries a dipole is too flat to resolve. The permittivity between two fields is the change in electric displacement over the change in field, each applied to the relaxed cell. An axis's soft mode is the lowest transverse vibration that gives at least a tenth of the ions' permittivity along it, or else the one that gives most. Where several give about a tenth, a slight change in the forces can change which that is. A negative frequency is an imaginary one. A polar distortion is one that allows a polarisation which the ions on their ideal sites wouldn't, and may be only a dopant's off-centring. Shifts are from the nearest ideal sites, less the anions' mean shift. Their polarisation has no part from the electrons, and includes that of the atoms that move around a dopant or vacancy, which isn't ferroelectricity. Space groups hold within 0.012 Å, and coordinations are Hoppe's effective ones. A cell's framework is the bonds of the cations on Sc's sites, up to 1.3 times each one's mean length. The cell counts as its phase while it keeps most of the ideal framework's bonds, gains few others, and keeps roughly its shape, so it may be tilted, distorted, or rebuilt around a dopant.", "known_errors": ["Against measurements, where the first method is judged by marks that were set beforehand. In these checks alone, a cell with any polar distortion counts as having a 1/ε of 0, since none of the measured crystals is ferroelectric.", "1/ε of zirconates, hafnates, scandates and like perovskites at room temperature, in r²SCAN+rVV10, PBEsol and the LDA: 22 values are off by a mean 10%, 13% and 11%, or with signs −2.5%, −8% and −2.3% (mark 20%). That passes.", "1/ε between undoped oxides or their axes, in r²SCAN+rVV10, PBEsol and the LDA: 20 changes are off by 23%, 24% and 26% of their mean size (mark 50%); the sign is right in 20, 20 and 20 of 20 (mark 80%). That passes. Scored again afterwards, with each polar cell's own permittivity: 20 changes are off by 24%, 26% and 26% of their mean size; the sign is right in 20, 19 and 20 of 20.", "The permittivity in a field has no check against measurements for such oxides.", "Undoped oxides' soft modes at room temperature, in r²SCAN+rVV10, PBEsol and the LDA: 11 values are off by a mean 17%, 27% and 15%, or with signs −14%, −27% and −9% (mark 15%). That misses.", "Undoped oxides' lattice constants at room temperature, in r²SCAN+rVV10, PBEsol and the LDA: 12 values are off by a mean 0.2%, 0.3% and 1.2%, or with signs −0.2%, −0.3% and −1.2% (mark 0.5%). That passes.", "Undoped oxides' optical permittivity, which for the first method is PBEsol's on its structure, in r²SCAN+rVV10, PBEsol and the LDA: 7 values are off by a mean 15%, 16% and 15%, or with signs 15%, 16% and 15% (mark 10%). That misses.", "Undoped oxides' gaps, mostly optical ones, in HSE06, the dielectric-dependent hybrid, r²SCAN+rVV10, PBEsol and the LDA: 18 values are off by a mean 8%, 6%, 29%, 42% and 40%, or with signs −2.6%, 3.0%, −29%, −42% and −40% (mark 10%); 11 changes are off by 38%, 20%, 38%, 48% and 43% of their mean size (mark 50%); the sign is right in 10, 11, 10, 9 and 10 of 11 (mark 80%). That passes.", "A ferroelectric cell's permittivity is that of one frozen domain. So a dopant or strain that makes it more polar can lower it here, and yet raise it at room temperature, by bringing the Curie point nearer. No such permittivity has a check against measurements.", "A finer k-mesh moved a soft mode's force constant by up to 0.1 eV/Å² in rutile, anatase and SrTiO₃, which is about 3% of a permittivity of 100, and 30% of one of 1,000. Equivalent axes can differ by as much. Four cases were repeated whole on finer meshes, which moved their gaps by under 1%.", "In the first 63 repeats in Quantum ESPRESSO, with other potentials, PBEsol's 1/ε differed by a median 3%. Soft crystals differed more: KTaO₃'s permittivity was about 330 here and 2,500 there, and BaO's 109 and 75.", "The learned potential slightly favours polar forms. Of the first 135 cells that were searched again from another seed, two ended lower, by 1 and 4 meV per formula unit. "], "static_permittivity_along_a_b_c": {"r²SCAN+rVV10": [24.2, 24.2, 23.8], "PBEsol": [25.4, 25.4, 25.2], "LDA": [24.0, 24.0, 23.6]}, "mean_static_permittivity": {"r²SCAN+rVV10": 24.1, "PBEsol": 25.3, "LDA": 23.9}, "principal_static_permittivities": {"r²SCAN+rVV10": [22.6, 23.8, 25.9], "PBEsol": [23.5, 25.2, 27.3], "LDA": [22.3, 23.6, 25.8]}, "optical_permittivity_along_a_b_c": {"PBEsol on the r²SCAN+rVV10 structure": [5.07, 5.07, 4.85], "PBEsol": [5.07, 5.07, 4.83], "LDA": [5.08, 5.08, 4.85]}, "along b (the most polarisable axis in PBEsol)": {"static_permittivity's_numerical_range": {"r²SCAN+rVV10": [23.9, 24.6], "PBEsol": [25.0, 25.7], "LDA": [23.7, 24.4]}, "permittivity_between_fields_of_±1_MV_per_cm": {"r²SCAN+rVV10": 24.3, "PBEsol": 25.4, "LDA": 24.0}, "polarisation_gained_in_each_field_uC_per_cm2": {"r²SCAN+rVV10": [2.06, 2.06], "PBEsol": [2.16, 2.16], "LDA": [2.04, 2.04]}, "energy_stored_in_each_field_J_per_cm3": {"r²SCAN+rVV10": [1.03, 1.03], "PBEsol": [1.08, 1.08], "LDA": [1.02, 1.02]}}, "soft_mode_along_a_b_c_per_cm": {"r²SCAN+rVV10": [173, 173, 157], "PBEsol": [168, 168, 151], "LDA": [175, 175, 160]}, "its_share_of_the_ions'_permittivity": {"r²SCAN+rVV10": [0.28, 0.28, 0.52], "PBEsol": [0.28, 0.28, 0.51], "LDA": [0.28, 0.28, 0.5]}, "the_cell's_lowest_and_highest_optical_vibration_per_cm": {"PBEsol": [91, 661]}, "gap_eV": {"r²SCAN+rVV10": 4.88, "PBEsol": 4.33, "LDA": 4.3, "HSE06": 6.09, "dielectric-dependent hybrid": 6.34}, "dielectric-dependent_hybrid's_share_of_exact_exchange": 0.2, "space_group": {"r²SCAN+rVV10": "Pnma", "PBEsol": "Pnma", "LDA": "Pnma"}, "a_b_c_A": {"r²SCAN+rVV10": [4.029, 4.029, 4.013], "PBEsol": [4.016, 4.016, 4.0], "LDA": [3.985, 3.985, 3.962]}, "angles_deg": {"r²SCAN+rVV10": [90.0, 90.0, 91.9], "PBEsol": [90.0, 90.0, 92.0], "LDA": [90.0, 90.0, 92.0]}, "volume_per_formula_unit_A3": {"r²SCAN+rVV10": 65.1, "PBEsol": 64.48, "LDA": 62.86}, "mean_polar_shift_of_Sc_along_a_b_c_A": {"r²SCAN+rVV10": [0.0, 0.0, 0.0], "PBEsol": [0.0, 0.0, 0.0], "LDA": [0.0, 0.0, 0.0]}, "mean_angle_at_the_anions_that_join_octahedra_deg": {"r²SCAN+rVV10": 147.1, "PBEsol": 146.6, "LDA": 146.9}, "what_explains_them_in_r²SCAN+rVV10": {"by_element": {"Pr": {"mean_bond_A": 2.489, "shortest_bond_A": 2.361, "coordination": 6.6, "largest_shift_A": 0.32, "mean_PBEsol_born_charge_along_a_b_c_e": [4.16, 4.16, 3.72]}, "Sc": {"mean_bond_A": 2.098, "shortest_bond_A": 2.089, "coordination": 6.0, "largest_shift_A": 0.0, "mean_PBEsol_born_charge_along_a_b_c_e": [4.06, 4.06, 4.03]}, "O": {"largest_shift_A": 0.61, "mean_PBEsol_born_charge_along_a_b_c_e": [-2.74, -2.74, -2.58]}}, "framework's_bonds": {"ideal": 24, "lost": 0, "new": 0}, "valence_edge": {"over_the_mean_potential_at_the_oxygen_cores_eV": 121.49, "elements'_shares": {"O": 0.95}}, "conduction_edge": {"over_the_mean_potential_at_the_oxygen_cores_eV": 126.37, "elements'_shares": {"Sc": 0.77, "Pr": 0.13, "O": 0.1}}}, "wholly_in_r²SCAN+rVV10": {"method": "The same structure and force constants, with r²SCAN+rVV10's own optical permittivity and Born charges, from finite fields on a k-mesh of their own. In tests in PBEsol, such meshes made the optical permittivity 2 to 3% too low.", "static_permittivity_along_a_b_c": [23.4, 23.4, 23.2], "optical_permittivity_along_a_b_c": [4.63, 4.63, 4.43]}, "r²SCAN+rVV10_structure": {"cell_A": [[3.962, 3.962, 0.0], [4.094, -4.094, 0.0], [0.0, 0.0, -8.026]], "fractional_positions": {"Pr": "0.0140 0.9470 0.5000; 0.9860 0.0530 0.0000; 0.4860 0.4470 0.5000; 0.5140 0.5530 0.0000", "Sc": "0.0000 0.5000 0.7500; 0.0000 0.5000 0.2500; 0.5000 0.0000 0.7500; 0.5000 0.0000 0.2500", "O": "0.8972 0.5357 0.5000; 0.1028 0.4643 0.0000; 0.2013 0.2021 0.6955; 0.6028 0.0357 0.5000; 0.2013 0.2021 0.3045; 0.3972 0.9643 0.0000; 0.2987 0.7021 0.6955; 0.2987 0.7021 0.3045; 0.7013 0.2979 0.8045; 0.7987 0.7979 0.8045; 0.7013 0.2979 0.1955; 0.7987 0.7979 0.1955"}}, "run_times": ["a search with the learned potential PET-MAD, 3 runs (10 to 20 atoms): 26 to 90 s each on 16 vCPUs (AMD EPYC).", "PBEsol relaxation in VASP, 6 runs (10 to 20 atoms): 32 to 283 s each on 16 vCPUs (AMD EPYC, Intel Xeon).", "PBEsol forces on displaced atoms in VASP, 2 runs (20 atoms): 785 to 826 s each on 16 vCPUs (AMD EPYC).", "r²SCAN+rVV10 relaxation in VASP, 3 runs (10 to 20 atoms): 216 to 866 s each on 16 vCPUs (AMD EPYC).", "PBEsol permittivity and Born charges by perturbation theory in VASP, 2 runs (20 atoms): 969 to 1,025 s each on 16 vCPUs (AMD EPYC).", "r²SCAN+rVV10 forces on displaced atoms in VASP, 2 runs (20 atoms): 575 to 748 s each on 16 vCPUs (AMD EPYC).", "r²SCAN+rVV10 relaxation under constant forces in VASP (20 atoms): 849 s on 16 vCPUs (AMD EPYC).", "r²SCAN+rVV10 levels on a fine mesh in VASP (20 atoms): 344 s on 16 vCPUs (AMD EPYC).", "PBEsol relaxation under constant forces in VASP (20 atoms): 153 s on 16 vCPUs (AMD EPYC).", "PBEsol levels on a fine mesh in VASP, 4 runs (10 to 20 atoms): 64 to 238 s each on 16 vCPUs (AMD EPYC).", "LDA relaxation in VASP, 3 runs (10 to 20 atoms): 31 to 290 s each on 16 vCPUs (AMD EPYC).", "LDA forces on displaced atoms in VASP (20 atoms): 513 s on 16 vCPUs (AMD EPYC).", "LDA permittivity and Born charges by perturbation theory in VASP (20 atoms): 973 s on 16 vCPUs (AMD EPYC).", "LDA relaxation under constant forces in VASP (20 atoms): 139 s on 16 vCPUs (AMD EPYC).", "LDA levels on a fine mesh in VASP (20 atoms): 189 s on 16 vCPUs (AMD EPYC).", "HSE06 single point in VASP, 3 runs (10 to 20 atoms): 279 to 677 s each on 32 vCPUs (AMD EPYC, Intel Xeon).", "dielectric-dependent hybrid single point in VASP (20 atoms): 366 s on 32 vCPUs (AMD EPYC).", "r²SCAN+rVV10 permittivity and Born charges in finite fields in VASP (20 atoms): 1,404 s on 32 vCPUs (AMD EPYC)."]}